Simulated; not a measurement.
{"material": "amorphous SiO₂/largely crystalline HfO₂ with an oxide layer of 75% Sc and 25% Bi", "family": "dipole layers between amorphous silica and largely crystalline hafnia", "design": {"dopant": "Bi", "codopant": "Sc", "share": 75}, "added_cations_1e14_per_cm2": {"Bi": 1.81, "Sc": 5.44}, "method": "Learned potentials made this structure. NEP89 quenched the two films, and PET-MAD relaxed them, and then, with every mass set to 25 u, melted the middle of the stack at 5000 K, held it at 3200 K for 4.5 ps, cooled it to 1400 K in 9 ps and then to 100 K, and relaxed it. r²SCAN at 500 eV (PAW, Γ point, dipole correction) then relaxed it for up to 12 steps, towards 0.12 eV/Å. Atoms tagged 0 stayed where the potentials put them, and those tagged 2 moved as one body. The undoped stacks' and crystalline oxides' values were calculated beforehand in the DFT code, with the same PAW files. A threshold shift is the vacuum step of a blank, which is the same stack with a layer of HfO₂, less this stack's.", "check_against_measurements": "This method missed its check: for six elements, differences between mean shifts were 0.32 V off, where 0.25 was allowed and predicting no change gives 0.44. That supports a large change's direction, and not its size. The other quantities are unchecked. No measured shift was compared for Bi. Measured with Sc alone, in other stacks: −0.05 V for a whole film of its oxide, with fixed charge taken out (Adachi et al., ECS Transactions 11(4), 157, 2007).", "limits": "There is no silicon channel, gate metal or fixed charge, and the layer was put at the interface by hand. The potentials have no explicit long-range electrostatics. PET-MAD's energies favour large dipoles more than r²SCAN's do, so it probably exaggerates differences between layers. The slab's free faces can set its gap. The melt's height is fixed by an assumed volume for each oxide, which the added thickness mostly repeats.", "note": "This is one small glass. Its step scatters from glass to glass by 0.6 to 1.2 V, depending on the layer, so only the mean of many is a prediction. A state's shares are as the DFT code divides it among the atoms, and another division would give other shares.", "zero_of_the_shifts": "The blank only adds HfO₂ to HfO₂, which should shift nothing, yet its vacuum step lies 0.26 ± 0.05 V from that of the stack with no layer, for an unknown cause. So the zero of these shifts is unsure by about that much, and those from the blank were mostly more negative than the measured ones.", "threshold_shift_of_all_cells_V": {"mean": -0.292, "standard_error": 0.066, "cells": 126, "mean_from_the_stack_with_no_layer": -0.022}, "r2SCAN": {"vacuum_step_hafnia_less_silica_eV": -1.214, "slab_gap_eV": 3.821, "highest_filled_state_shares": {"O": 0.83, "Si": 0.01, "Hf": 0.02, "Sc": 0.02, "Bi": 0.11}, "lowest_empty_state_shares": {"O": 0.39, "Si": 0.0, "Hf": 0.59, "Sc": 0.02, "Bi": 0.0}, "threshold_shift_V": -0.43, "largest_force_left_eV_per_angstrom": 0.114, "dopants": {"Bi": {"effective_coordination_number": 3.93, "oxygen_bond_angstrom": 2.222, "share_of_its_oxygens_on_Si": 0.44, "share_of_its_oxygens_on_Hf": 0.56}, "Sc": {"effective_coordination_number": 4.62, "oxygen_bond_angstrom": 2.056, "share_of_its_oxygens_on_Si": 0.14, "share_of_its_oxygens_on_Hf": 0.89}}, "Si_O_Si_bridges": 43, "oxygens_on_one_Si": 10, "O_O_bonds": 0}, "structure_from_the_learned_potentials": {"cell_angstrom": [10.5, 10.5, 29.0], "elements": "O O O O O O Si Si Si O O O Si O Si Si Si Si O O O O O Si O O O Si O O Si O O O Si O O O Si O O Si O O O O O Si Si O Si O O O O O Si O O Si O Si O Si Si Si O O Si O O O O Hf Hf O Hf Hf O O Hf O O O Hf O O O O O O O Hf O Hf O O O O O Hf Hf O O O Hf Hf Hf O Hf O Hf O O O Hf O Hf O O O O O Hf O O O O O Hf O O Hf O Hf O O O Hf O O Hf Hf O O Sc O Sc Sc O O O Sc O Bi O O O O Bi Sc O Sc O", "tags": "11001100000011010001100001110101101101101100000100001011100001010101011112222112122221212122212121222122211211112112121221211112221211111111221211111111111111111111", "positions_angstrom": [[3.719, 2.794, 11.851], [3.458, 5.154, 10.624], [2.245, 6.961, 5.99], [9.739, 0.756, 5.203], [1.027, 1.306, 11.106], [6.942, 9.735, 12.289], [4.377, 3.445, 6.771], [8.325, 4.834, 6.551], [2.793, 5.748, 6.918], [3.972, 4.904, 6.139], [1.731, 2.239, 8.841], [9.006, 8.667, 5.531], [5.487, 10.414, 12.137], [4.384, 9.381, 12.679], [6.05, 4.673, 8.779], [8.132, 9.52, 11.21], [5.438, 9.182, 6.607], [8.047, 7.608, 6.328], [8.058, 1.578, 6.974], [3.814, 2.335, 14.505], [3.763, 7.698, 10.702], [2.16, 9.079, 7.74], [0.265, 2.458, 6.779], [9.608, 6.411, 8.562], [4.755, 3.789, 8.331], [7.204, 4.171, 9.932], [2.784, 7.449, 13.361], [0.336, 10.366, 11.213], [3.973, 8.956, 5.932], [8.602, 4.372, 12.083], [6.451, 1.424, 6.851], [9.786, 3.091, 9.952], [7.812, 5.826, 13.891], [10.213, 9.863, 7.41], [8.978, 4.602, 13.773], [1.396, 3.841, 11.127], [1.187, 9.284, 5.332], [5.554, 6.045, 9.504], [4.662, 2.612, 13.182], [9.506, 5.06, 7.664], [9.387, 5.768, 10.039], [2.852, 4.168, 11.77], [5.422, 9.258, 8.25], [1.712, 4.614, 7.39], [3.032, 2.526, 6.657], [6.487, 8.022, 6.201], [5.645, 2.652, 6.139], [3.954, 6.4, 9.742], [9.346, 2.083, 6.113], [3.34, 6.514, 8.23], [2.411, 8.58, 6.204], [6.914, 4.845, 7.398], [7.451, 9.819, 9.737], [8.411, 7.38, 7.937], [0.589, 9.507, 9.844], [9.252, 0.185, 11.358], [0.861, 2.619, 10.218], [0.404, 7.352, 8.333], [8.251, 6.157, 5.614], [1.647, 2.975, 7.412], [6.047, 0.08, 6.048], [3.957, 7.86, 12.349], [5.942, 1.275, 8.384], [8.8, 4.283, 10.452], [10.173, 9.781, 5.789], [6.006, 10.385, 9.258], [8.738, 3.546, 5.63], [5.134, 0.179, 10.572], [0.667, 8.96, 8.354], [8.802, 8.09, 11.478], [0.908, 9.51, 12.426], [5.579, 1.281, 12.97], [5.55, 1.198, 16.667], [2.054, 4.44, 22.265], [9.051, 4.434, 22.271], [0.302, 0.298, 21.973], [0.307, 7.023, 23.366], [7.528, 7.257, 15.539], [5.551, 9.186, 19.995], [7.305, 5.549, 21.986], [9.362, 0.25, 18.501], [7.305, 0.3, 21.98], [5.556, 5.88, 23.797], [0.286, 3.02, 21.782], [3.803, 1.77, 23.366], [9.089, 9.478, 20.105], [2.052, 0.63, 23.783], [8.989, 6.005, 16.227], [5.551, 3.068, 23.75], [2.054, 9.384, 20.097], [2.062, 8.323, 23.729], [3.821, 8.272, 21.778], [0.298, 1.772, 23.365], [2.884, 4.801, 13.241], [3.812, 7.025, 23.365], [2.1, 6.831, 19.667], [9.058, 8.321, 23.743], [5.556, 4.256, 20.241], [2.058, 5.884, 23.789], [2.046, 3.07, 23.732], [5.558, 9.685, 22.261], [0.389, 7.948, 19.558], [9.054, 0.625, 23.791], [3.807, 0.3, 21.971], [5.562, 8.322, 23.741], [7.251, 3.163, 19.687], [3.548, 2.648, 16.433], [5.557, 4.434, 22.274], [2.004, 1.231, 16.367], [3.976, 3.014, 19.732], [9.067, 7.005, 19.62], [3.853, 5.962, 14.581], [5.549, 0.625, 23.789], [2.019, 3.909, 19.953], [4.219, 6.642, 18.342], [7.301, 1.771, 23.373], [0.444, 6.348, 17.892], [9.053, 9.684, 22.264], [5.639, 6.672, 15.564], [9.06, 5.878, 23.795], [3.811, 3.021, 21.785], [3.533, 1.501, 18.481], [3.809, 5.547, 21.981], [5.317, 0.238, 18.404], [8.785, 1.822, 19.627], [10.061, 7.861, 14.521], [7.185, 4.345, 18.057], [9.045, 3.068, 23.749], [7.299, 3.018, 21.788], [2.056, 9.689, 22.258], [4.474, 4.488, 15.809], [0.304, 5.546, 21.98], [3.689, 8.159, 19.621], [0.642, 1.293, 18.884], [0.116, 3.042, 19.615], [9.011, 4.342, 20.135], [4.065, 4.099, 18.112], [3.77, 9.438, 18.048], [2.425, 5.574, 17.911], [5.755, 1.75, 19.671], [0.301, 8.271, 21.78], [7.31, 7.025, 23.372], [8.889, 5.585, 18.173], [7.311, 8.27, 21.783], [9.119, 1.079, 16.652], [7.324, 0.446, 15.998], [10.468, 5.15, 14.071], [0.363, 6.474, 15.599], [5.553, 5.489, 17.327], [8.741, 3.257, 14.598], [9.976, 3.752, 17.832], [2.457, 6.436, 16.026], [7.475, 8.328, 19.508], [7.225, 7.036, 17.744], [0.062, 2.692, 15.957], [0.301, 9.292, 18.044], [5.645, 3.926, 13.157], [7.328, 10.096, 18.085], [1.926, 3.886, 16.794], [0.194, 7.544, 12.545], [2.03, 0.099, 17.973], [5.13, 6.758, 12.791], [6.531, 5.387, 12.379], [7.415, 9.175, 15.34]]}, "structure_after_r2SCAN": {"cell_angstrom": [10.5, 10.5, 29.0], "elements": "O O O O O O Si Si Si O O O Si O Si Si Si Si O O O O O Si O O O Si O O Si O O O Si O O O Si O O Si O O O O O Si Si O Si O O O O O Si O O Si O Si O Si Si Si O O Si O O O O Hf Hf O Hf Hf O O Hf O O O Hf O O O O O O O Hf O Hf O O O O O Hf Hf O O O Hf Hf Hf O Hf O Hf O O O Hf O Hf O O O O O Hf O O O O O Hf O O Hf O Hf O O O Hf O O Hf Hf O O Sc O Sc Sc O O O Sc O Bi O O O O Bi Sc O Sc O", "tags": "11001100000011010001100001110101101101101100000100001011100001010101011112222112122221212122212121222122211211112112121221211112221211111111221211111111111111111111", "positions_angstrom": [[3.616, 2.698, 11.603], [3.414, 5.108, 10.535], [2.245, 6.961, 5.99], [9.739, 0.756, 5.203], [0.945, 1.325, 11.104], [6.896, 9.62, 12.201], [4.377, 3.445, 6.771], [8.325, 4.834, 6.551], [2.793, 5.748, 6.918], [3.972, 4.904, 6.139], [1.731, 2.239, 8.841], [9.006, 8.667, 5.531], [5.439, 10.29, 12.084], [4.344, 9.277, 12.673], [6.05, 4.673, 8.779], [8.123, 9.491, 11.143], [5.438, 9.182, 6.607], [8.047, 7.608, 6.328], [8.058, 1.578, 6.974], [3.56, 2.169, 14.178], [3.677, 7.691, 10.644], [2.16, 9.079, 7.74], [0.265, 2.458, 6.779], [9.608, 6.411, 8.562], [4.755, 3.789, 8.331], [7.157, 4.132, 9.902], [2.63, 7.376, 13.232], [0.296, 10.363, 11.214], [3.973, 8.956, 5.932], [8.485, 4.278, 11.992], [6.451, 1.424, 6.851], [9.7, 3.025, 9.85], [7.556, 5.774, 13.688], [10.213, 9.863, 7.41], [8.732, 4.565, 13.657], [1.28, 3.868, 10.98], [1.187, 9.284, 5.332], [5.548, 6.02, 9.565], [4.528, 2.484, 12.958], [9.506, 5.06, 7.664], [9.36, 5.721, 10.016], [2.757, 4.083, 11.607], [5.422, 9.258, 8.25], [1.712, 4.614, 7.39], [3.032, 2.526, 6.657], [6.487, 8.022, 6.201], [5.645, 2.652, 6.139], [3.928, 6.385, 9.729], [9.346, 2.083, 6.113], [3.34, 6.514, 8.23], [2.411, 8.58, 6.204], [6.914, 4.845, 7.398], [7.462, 9.88, 9.687], [8.411, 7.38, 7.937], [0.563, 9.536, 9.827], [9.212, 0.167, 11.397], [0.775, 2.588, 10.153], [0.404, 7.352, 8.333], [8.251, 6.157, 5.614], [1.647, 2.975, 7.412], [6.047, 0.08, 6.048], [3.859, 7.788, 12.29], [5.942, 1.275, 8.384], [8.761, 4.235, 10.393], [10.173, 9.781, 5.789], [5.994, 10.388, 9.244], [8.738, 3.546, 5.63], [5.071, 0.093, 10.537], [0.667, 8.96, 8.354], [8.828, 8.072, 11.297], [0.895, 9.5, 12.4], [5.52, 1.175, 12.896], [5.226, 0.98, 16.31], [1.714, 4.173, 21.875], [8.712, 4.167, 21.881], [-0.037, 0.031, 21.584], [-0.032, 6.756, 22.977], [7.137, 7.094, 15.35], [5.204, 8.951, 19.638], [6.966, 5.282, 21.597], [9.034, -0.028, 18.079], [6.966, 0.033, 21.59], [5.217, 5.613, 23.408], [-0.053, 2.753, 21.393], [3.464, 1.503, 22.976], [8.775, 9.229, 19.718], [1.713, 0.363, 23.394], [8.688, 5.952, 15.985], [5.211, 2.801, 23.361], [1.712, 9.142, 19.705], [1.723, 8.056, 23.34], [3.482, 8.005, 21.388], [-0.041, 1.505, 22.976], [2.708, 4.675, 13.075], [3.472, 6.758, 22.976], [1.762, 6.589, 19.391], [8.718, 8.054, 23.354], [5.235, 3.962, 19.853], [1.718, 5.616, 23.4], [1.706, 2.803, 23.343], [5.218, 9.418, 21.872], [0.046, 7.691, 19.208], [8.714, 0.358, 23.401], [3.467, 0.033, 21.582], [5.222, 8.055, 23.351], [6.929, 2.86, 19.309], [3.229, 2.386, 16.099], [5.217, 4.167, 21.884], [1.747, 0.956, 15.974], [3.668, 2.677, 19.365], [8.723, 6.749, 19.318], [3.575, 5.826, 14.463], [5.209, 0.358, 23.399], [1.69, 3.662, 19.54], [3.889, 6.306, 18.124], [6.962, 1.504, 22.983], [0.114, 6.051, 17.674], [8.713, 9.417, 21.874], [5.265, 6.535, 15.427], [8.721, 5.611, 23.405], [3.472, 2.754, 21.395], [3.198, 1.174, 18.129], [3.47, 5.28, 21.592], [4.989, -0.056, 18.003], [8.475, 1.542, 19.231], [10.035, 7.826, 14.346], [6.89, 4.055, 17.694], [8.705, 2.801, 23.359], [6.96, 2.751, 21.398], [1.716, 9.422, 21.868], [4.22, 4.267, 15.531], [-0.036, 5.279, 21.591], [3.35, 7.904, 19.256], [0.316, 1.026, 18.43], [-0.217, 2.744, 19.212], [8.679, 4.061, 19.756], [3.751, 3.775, 17.776], [3.459, 9.124, 17.636], [2.099, 5.239, 17.72], [5.438, 1.455, 19.277], [-0.038, 8.004, 21.391], [6.97, 6.758, 22.983], [8.558, 5.334, 17.878], [6.972, 8.002, 21.393], [8.777, 0.861, 16.264], [6.986, 0.293, 15.579], [10.239, 5.049, 13.95], [0.107, 6.374, 15.467], [5.242, 5.196, 17.097], [8.401, 3.247, 14.492], [9.657, 3.504, 17.452], [2.162, 6.22, 15.881], [7.137, 8.081, 19.175], [6.85, 6.772, 17.517], [-0.254, 2.483, 15.582], [-0.046, 8.99, 17.636], [5.514, 3.786, 12.926], [6.999, 9.846, 17.708], [1.61, 3.621, 16.459], [0.211, 7.517, 12.43], [1.704, -0.211, 17.527], [4.976, 6.634, 12.672], [6.337, 5.273, 12.135], [7.082, 8.984, 15.032]]}, "run_times": ["melt and quench of 2 cells with the learned potential PET-MAD, 64 runs (164 atoms): 3,296 to 5,388 s each on 4 vCPUs (AMD EPYC).", "r²SCAN relaxation, 126 runs (164 atoms): 92 to 1,962 s each on 16 vCPUs (AMD EPYC, Intel Xeon).", "HSE06 single point, 4 runs (164 atoms): 405 to 858 s each on 16 vCPUs (AMD EPYC, Intel Xeon)."]}